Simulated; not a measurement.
{"formula": "TiTe3", "space_group": "P2_1/m", "property": "one free layer's structure and bands, and the energy to peel it off the crystal", "method": {"name": "r²SCAN+rVV10", "program": "dft", "known_error": "In our tests its exfoliation energies lay within the wide scatter of measurements for three crystals and 35% under the one measurement for a fourth, and of gapless layers only graphene has been compared, whose work function it put 0.3 eV too low."}, "notes": ["The layer's values leave out spin–orbit coupling.", "The shortest contact between the crystal's layers is Te–Te.", "The layer was relaxed with about 14 Å of vacuum between its images, keeping its symmetry, and wasn't tested for distortions or unstable vibrations. Its cell is converged to about 0.3% by its stress, with any steps made between relaxations in fixed cells.", "The space group and the ground state are the bulk crystal's, as are the sizes of the errors in the later notes, though their warnings about the method hold for the layer too."], "structure": {"free_layer": {"layer_group_in_its_standard_setting": "pmmn", "cell": {"a": 3.731, "b": 5.881, "gamma": 90.0}, "columns": ["element", "x", "y", "height_Å"], "atoms": [["Ti", 0.75, 0.25, -1.663], ["Ti", 0.25, 0.75, 1.663], ["Te", 0.25, 0.0129, -3.278], ["Te", 0.25, 0.4871, -3.278], ["Te", 0.75, 0.75, -0.466], ["Te", 0.25, 0.25, 0.466], ["Te", 0.75, 0.5129, 3.278], ["Te", 0.75, 0.9871, 3.278]], "relaxed_in": "r²SCAN+rVV10"}, "bulk_crystal": {"cell": {"a": 5.885, "b": 3.749, "c": 9.993, "beta": 98.53}, "sites": [["Ti", "2e", 0.2145, 0.25, 0.3325], ["Te", "2e", 0.0676, 0.25, 0.8238], ["Te", "2e", 0.5949, 0.25, 0.8334], ["Te", "2e", 0.7338, 0.25, 0.4524]], "relaxed_in": "r²SCAN+rVV10", "starting_structure": "a calculated one from the Alexandria database"}}, "values": {"exfoliation_energy_meV_per_Å2": 25.3, "exfoliation_energy_meV_per_atom": 70, "layer_band_gap_eV": 0.0, "layer_states_at_fermi_level_per_eV_per_atom": 0.37, "layer_work_function_eV": 4.89, "layer_magnetic_order": "none", "layer_thickness_between_outermost_nuclei_Å": 6.56, "layer_strain_when_freed_percent": {"least": -0.5, "greatest": -0.1}, "layer_spacing_in_the_crystal_Å": 9.88, "shortest_contact_between_layers_Å": 4.12}, "ground_state": {"method": "r²SCAN+rVV10", "program": "dft", "energy_above_hull_meV_per_atom": 40, "magnetic_order": "none"}, "run_times": {"this_property": ["r²SCAN+rVV10 single point, 8 runs (8 atoms): from 10 s (150 k-points, cell with vacuum) to 35 s (1,050 k-points) on 16 vCPUs (AMD EPYC), summing to 2.8 min.", "r²SCAN+rVV10 single point (8 atoms, 150 k-points, cell with vacuum): 25 s on 4 vCPUs (AMD EPYC).", "r²SCAN+rVV10 relaxation in a fixed cell, 5 runs (8 atoms, 150 k-points, cell with vacuum): from 12 s (3 steps) to 22 s (5 steps) on 16 vCPUs (AMD EPYC), summing to 81 s.", "r²SCAN+rVV10 single point with band energies (8 atoms, 150 k-points, bands at 140 k-points, cell with vacuum): 18 s on 16 vCPUs (AMD EPYC).", "Together these used 72 vCPU-minutes."]}}